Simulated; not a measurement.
{"formula": "Bi2Te2Se", "space_group": "R-3m", "property": "point defect", "of": {"defect": "Se vacancy"}, "method": {"name": "DD-RSH-CAM supercell at one k-point, with the atoms held where r²SCAN+rVV10 left them after a search in PBEsol, and corrected for its size", "program": "VASP 6.6.1, with our DFT code for the band gap and the permittivities, and pydefect 0.10.1 for the correction", "known_error": "Seven anion vacancies' levels were 0.2 eV from measured ones on average."}, "notes": ["Charges from +2 to 0 were calculated, in a supercell of 50 atoms whose images lie 11.4 Å apart. There, at one mean-value k-point, away from Γ, VASP relaxed seven defect structures with PBEsol, and then, with r²SCAN+rVV10, the best at each charge that the defect held. A relaxation stops, often at its first step in the second functional, once it is predicted to gain under 4 meV more in the first or 8 meV in the second, and that gain is counted. One that runs out of steps may have up to 50 meV left. The size correction (after Kumagai and Oba) uses a static permittivity of 18 to 83 by axis.", "A shallow level's depth isn't the hybrid's own, since the model takes its mass and permittivity from the study in r²SCAN.", "The remaining notes are on the crystal's structure and ground state.", "The ground state's two gaps alone don't show whether spin–orbit coupling has inverted the bands.", "Without spin–orbit coupling, the gap in r²SCAN+rVV10 of a compound of Pb, Bi or Po can be far wider than the real one, as it is in PbTe and Bi₂Te₃.", "With spin–orbit coupling a gap in r²SCAN+rVV10 is usually too narrow, unless the bands are inverted, so it needn't be nearer the real one than the gap without."], "caution": "Some of these results are doubtful; see the notes after them.", "values": {"host_band_gap_eV": 0.58, "stable_charges": [2, 1, 0], "further_charges_may_be_stable": true, "transition_levels": [{"charges": "+2/+1", "above_valence_band_eV": 0.58, "below_conduction_band_eV": 0.0, "kind": "shallow donor"}, {"charges": "+1/0", "above_valence_band_eV": 0.58, "below_conduction_band_eV": 0.0, "kind": "shallow donor"}]}, "structure": {"cell": {"a": 4.303, "c": 30.935}, "sites": [["Bi", "6c", 0, 0, 0.3931], ["Te", "6c", 0, 0, 0.2168], ["Se", "3a", 0, 0, 0]], "relaxed_in": "r²SCAN+rVV10", "starting_structure": "a calculated one from the Materials Project"}, "ground_state": {"method": "r²SCAN+rVV10", "program": "our DFT code", "energy_above_hull_meV_per_atom": 0, "magnetic_order": "none"}, "notes_on_the_results": {"notes": ["VASP then ran DD-RSH-CAM on three of the defect's structures and on the perfect cell, with the atoms held. Those are the states that were stable in r²SCAN or might become so, and the hybrid hasn't tested any other charge. The valence-band top is the perfect cell's highest level, moved by r²SCAN's step from its k-point to the true top, and the gap of 0.6 eV is DD-RSH-CAM's by our DFT code. These values leave out spin–orbit coupling, which narrows the ground state's gap by 0.31 eV. DD-RSH-CAM's share of exact exchange falls from 100% at short range to 5% at long range, which is the inverse of the crystal's electronic permittivity, and is half way between at 0.4 Å.", "As the Fermi level rises through the gap, the defect's charge goes from +2 to +1, then 0. (+2/+1) is shallow: no deeper state of its electron was found, and a hydrogen-like model with a calculated band mass of 0.14 free-electron masses binds it by under 0.01 eV. (+1/0) is shallow: no deeper state of its electron was found, and a hydrogen-like model with a calculated band mass of 0.14 free-electron masses binds it by under 0.01 eV. No negative state was found to be stable in the gap.", "Counting from the valence-band top, the study from r²SCAN+rVV10's energies, in HSE06's gap of 0.7 eV, has (+2/0) at 0.61 eV. That puts (+2/0) 0.10 eV below HSE06's conduction-band bottom.", "At a charge of +2, its 6 nearest Bi (at first 3.10 Å away) move about 0.1 Å outwards.", "No run was made at a negative charge, since the search stops where PBEsol shows no level of the defect's own for more electrons, so such a state isn't ruled out."]}, "run_times": {"this_property": ["Our DFT code, r²SCAN DFPT permittivity and Born charges with their ground state (5 atoms, 338 k-points, further k-points of its own for the field's response): 45 s on 16 vCPUs (AMD EPYC).", "Our DFT code, RPA@r²SCAN dielectric matrix at one q-point with its ground state (5 atoms, 4 k-points, 690 empty bands, 150 eV screening cutoff): 8 s on 16 vCPUs (AMD EPYC).", "Our DFT code, DD-RSH-CAM single point (5 atoms, 100 k-points): 11 min on 16 vCPUs (AMD EPYC).", "Our DFT code, DD-RSH-CAM's screened stand-in single point with band energies (5 atoms, 100 k-points, bands at 3 k-points): 10 min on 16 vCPUs (AMD EPYC).", "Our DFT code, r²SCAN single point, 2 runs (5 atoms): 3 s (64 k-points) and 4 s (338 k-points) on 4 vCPUs (AMD EPYC).", "Our DFT code, r²SCAN single point with band energies, 3 runs (5 atoms): from 6 s (147 k-points, bands at 3 k-points) to 7 s (147 k-points, bands at 88 k-points) on 4 vCPUs (AMD EPYC), summing to 19 s.", "Our DFT code, HSE06 single point with band energies (5 atoms, 100 k-points, bands at 4 k-points): 6.5 min on 16 vCPUs (AMD EPYC).", "Our DFT code, r²SCAN DFPT Γ-point phonons, permittivity and Born charges with their ground state (5 atoms, 338 k-points, further k-points of its own for the field's response): 79 s on 16 vCPUs (AMD EPYC).", "pydefect, finite-size charge corrections, 8 runs: 2 to 3 s each on 4 vCPUs, summing to 18 s.", "Its runs, timed or not, include those on the perfect crystal, and the semilocal search for the defect's structures."]}}